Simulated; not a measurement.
{"material": "amorphous SiO₂/largely crystalline HfO₂ with an oxide layer of Zr, at 3.6×10¹⁴ cations/cm²", "family": "thinner and thicker dipole layers between amorphous silica and largely crystalline hafnia", "design": {"dopant": "Zr", "codopant": null, "share": 50, "cations": 4}, "added_cations_1e14_per_cm2": {"Zr": 3.63}, "method": "Learned potentials made this structure. NEP89 quenched the two films, and PET-MAD relaxed them, and then, with every mass set to 25 u, melted the middle of the stack at 5000 K, held it at 3200 K for 4.5 ps, cooled it to 1400 K in 9 ps and then to 100 K, and relaxed it. r²SCAN at 500 eV (PAW, Γ point, dipole correction) then relaxed it for up to 12 steps, towards 0.12 eV/Å. Atoms tagged 0 stayed where the potentials put them, and those tagged 2 moved as one body. The undoped stacks' and crystalline oxides' values were calculated beforehand in the DFT code, with the same PAW files. A threshold shift is the vacuum step of a blank, which is the same stack with a layer of HfO₂, less this stack's. The blank's layer has as many cations as this one. What HSE06 adds to the blank is taken from a blank with eight. No cell was tested for whether bonds still join the silica to the hafnia.", "check_against_measurements": "At this dose the method failed its check. With La, Al and Y, mean shifts from the blank were 0.165 V off, where predicting no shift gives 0.166, though the three came out in the measured order. From the stack with no layer, which wasn't the check's zero, they were 0.05 V off. The measured values were interpolated or scaled from other doses, and the other elements and quantities are unchecked at this one. No measured shift was compared for Zr.", "limits": "There is no silicon channel, gate metal or fixed charge, and the layer was put at the interface by hand. The potentials have no explicit long-range electrostatics. PET-MAD's energies favour large dipoles more than r²SCAN's do, so it probably exaggerates differences between layers. The slab's free faces can set its gap. The melt's height is fixed by an assumed volume for each oxide, which the added thickness mostly repeats.", "note": "This is one small glass. Its step scatters from glass to glass by 0.6 to 1.2 V, depending on the layer, so only the mean of many is a prediction. A state's shares are as the DFT code divides it among the atoms, and another division would give other shares.", "zero_of_the_shifts": "The blank only adds HfO₂ to HfO₂, which should shift nothing, yet its vacuum step lies 0.21 ± 0.05 V from that of the stack with no layer, for an unknown cause. So the zero of these shifts is unsure by about that much, and those from the blank were mostly more negative than the measured ones. This layer's mean shift is negative from the blank and positive from the stack with no layer, so the calculation doesn't show which way it moves a threshold.", "threshold_shift_of_all_cells_V": {"mean": -0.005, "standard_error": 0.066, "cells": 126, "mean_from_the_stack_with_no_layer": 0.207}, "r2SCAN": {"vacuum_step_hafnia_less_silica_eV": -1.715, "slab_gap_eV": 4.394, "highest_filled_state_shares": {"O": 0.94, "Si": 0.02, "Hf": 0.02, "Zr": 0.02}, "lowest_empty_state_shares": {"O": 0.39, "Si": 0.0, "Hf": 0.61, "Zr": 0.0}, "threshold_shift_V": 1.39, "largest_force_left_eV_per_angstrom": 1.374, "dopants": {"Zr": {"effective_coordination_number": 4.61, "oxygen_bond_angstrom": 2.027, "share_of_its_oxygens_on_Si": 0.44, "share_of_its_oxygens_on_Hf": 0.61}}, "Si_O_Si_bridges": 42, "oxygens_on_one_Si": 12, "O_O_bonds": 0}, "structure_from_the_learned_potentials": {"cell_angstrom": [10.5, 10.5, 28.0], "elements": "O Si O O O O Si O O O Si O O O Si O O Si O Si O Si O O O Si O Si Si O Si Si O O O O Si O O O O O Si O O O O O Si Si Si Si O O O O O O O O Si O O Si Si Si O O Si O Si O Hf O O O Hf Hf Hf O O O Hf Hf O O O Hf Hf O O Hf O O O O Hf O O Hf Hf Hf O O O O O O Hf O Hf O O O O O Hf O Hf Hf O Hf O Hf O O O O O O Hf O Hf O O O O O Hf Hf O O O O O Zr O Zr O O O Zr O Zr O O", "tags": "101011110110010110111010100010111101110000100001001010100100000101101100222222211122122112121111122112221122211121212121212121212211221212111211111111111111", "positions_angstrom": [[8.609, 5.016, 12.754], [9.276, 6.598, 8.932], [1.116, 10.5, 10.501], [2.996, 5.014, 5.216], [8.167, 3.538, 10.48], [8.508, 10.099, 14.058], [8.75, 5.727, 14.235], [10.474, 0.832, 12.916], [1.563, 6.036, 6.946], [8.533, 6.214, 10.33], [0.132, 1.053, 11.325], [9.256, 2.443, 7.5], [2.486, 1.594, 8.94], [4.618, 1.762, 13.108], [8.118, 1.306, 7.389], [9.115, 1.116, 10.698], [4.325, 5.766, 12.285], [5.619, 5.34, 8.487], [3.575, 0.254, 11.269], [2.651, 0.288, 9.936], [8.553, 7.32, 14.162], [3.418, 9.474, 7.47], [2.863, 3.85, 13.292], [8.483, 7.932, 8.414], [1.874, 6.19, 16.58], [4.455, 5.193, 5.918], [5.246, 6.572, 5.556], [1.819, 4.564, 6.283], [6.042, 1.348, 12.431], [4.248, 5.209, 7.576], [3.966, 2.984, 14.085], [1.054, 3.823, 10.352], [10.218, 5.511, 14.994], [10.455, 4.791, 10.997], [0.328, 7.123, 8.879], [4.409, 8.174, 11.195], [9.672, 0.709, 14.34], [2.437, 4.571, 10.786], [0.644, 3.569, 8.787], [4.739, 2.2, 7.633], [10.146, 8.079, 6.505], [4.772, 8.794, 6.894], [4.293, 9.538, 12.069], [6.522, 4.073, 7.967], [7.016, 1.912, 6.355], [3.622, 9.763, 9.072], [6.17, 6.789, 8.014], [6.325, 1.732, 10.915], [5.922, 2.996, 6.876], [5.887, 7.631, 6.641], [7.784, 1.955, 10.229], [8.675, 8.676, 6.989], [3.639, 9.459, 13.54], [8.685, 10.321, 7.037], [0.947, 2.433, 11.147], [0.257, 4.085, 6.18], [2.465, 3.141, 6.804], [1.884, 6.259, 12.946], [2.119, 8.528, 7.323], [7.323, 1.287, 8.804], [10.026, 3.853, 7.633], [3.101, 0.407, 6.737], [5.366, 3.873, 5.616], [5.262, 6.751, 11.412], [0.922, 7.451, 7.385], [8.866, 4.855, 11.173], [6.478, 7.326, 12.32], [9.201, 5.213, 8.034], [2.843, 5.138, 12.287], [5.49, 5.735, 10.087], [3.167, 1.871, 7.484], [7.318, 8.254, 6.151], [9.687, 1.944, 21.255], [8.332, 8.948, 22.715], [3.082, 5.444, 22.725], [8.332, 5.443, 22.717], [9.7, 5.443, 21.248], [7.03, 3.691, 22.354], [9.7, 8.945, 21.246], [9.439, 5.39, 19.112], [6.0, 0.154, 17.808], [8.923, 0.15, 17.148], [1.785, 7.193, 22.355], [7.037, 7.194, 22.346], [1.657, 8.668, 18.261], [8.274, 0.208, 20.765], [5.882, 1.946, 22.783], [10.242, 1.904, 17.01], [8.221, 7.198, 18.621], [3.024, 3.686, 20.774], [4.187, 3.819, 17.248], [1.777, 0.196, 22.362], [9.285, 3.781, 17.088], [3.718, 10.188, 16.781], [6.908, 5.424, 18.936], [9.081, 2.095, 15.073], [4.306, 0.233, 14.97], [0.63, 1.944, 22.785], [5.553, 3.692, 20.97], [5.386, 2.067, 17.533], [2.788, 3.796, 18.643], [4.448, 5.444, 21.253], [0.304, 3.691, 20.972], [5.892, 5.449, 22.775], [5.859, 1.491, 15.638], [9.375, 1.984, 19.014], [3.036, 7.196, 20.771], [5.552, 0.198, 20.97], [4.435, 1.945, 21.262], [1.238, 3.342, 17.456], [2.802, 10.425, 18.588], [4.201, 5.451, 19.119], [5.893, 8.942, 22.776], [0.738, 8.502, 15.365], [5.562, 7.196, 20.959], [1.046, 0.561, 17.943], [7.03, 0.197, 22.354], [6.666, 3.629, 17.054], [4.447, 8.946, 21.254], [0.036, 9.27, 17.103], [3.073, 1.947, 22.743], [2.831, 7.066, 18.54], [8.274, 3.685, 20.766], [8.055, 3.691, 18.696], [0.64, 5.448, 22.779], [4.116, 8.844, 19.087], [3.081, 8.947, 22.727], [3.758, 1.848, 18.927], [0.304, 0.198, 20.971], [3.022, 0.208, 20.776], [5.565, 5.442, 17.472], [5.862, 9.148, 15.254], [1.779, 3.691, 22.361], [8.324, 1.946, 22.734], [7.225, 2.013, 13.247], [0.314, 7.195, 20.962], [5.874, 10.16, 12.481], [8.287, 7.196, 20.761], [7.81, 0.157, 18.776], [0.156, 5.296, 17.401], [9.427, 9.007, 19.099], [0.64, 8.941, 22.778], [6.827, 7.077, 17.039], [9.765, 7.217, 17.274], [3.262, 1.966, 15.139], [7.172, 8.658, 13.768], [6.936, 8.763, 18.895], [1.276, 6.786, 14.784], [0.27, 0.446, 15.54], [1.594, 5.472, 18.94], [7.631, 5.008, 15.101], [7.116, 3.083, 14.947], [4.279, 7.066, 17.116], [5.557, 8.718, 17.327], [6.788, 2.082, 19.02], [5.23, 3.862, 14.531]]}, "structure_after_r2SCAN": {"cell_angstrom": [10.5, 10.5, 28.0], "elements": "O Si O O O O Si O O O Si O O O Si O O Si O Si O Si O O O Si O Si Si O Si Si O O O O Si O O O O O Si O O O O O Si Si Si Si O O O O O O O O Si O O Si Si Si O O Si O Si O Hf O O O Hf Hf Hf O O O Hf Hf O O O Hf Hf O O Hf O O O O Hf O O Hf Hf Hf O O O O O O Hf O Hf O O O O O Hf O Hf Hf O Hf O Hf O O O O O O Hf O Hf O O O O O Hf Hf O O O O O Zr O Zr O O O Zr O Zr O O", "tags": "101011110110010110111010100010111101110000100001001010100100000101101100222222211122122112121111122112221122211121212121212121212211221212111211111111111111", "positions_angstrom": [[8.307, 4.849, 12.626], [9.276, 6.598, 8.932], [0.973, 10.309, 10.18], [2.996, 5.014, 5.216], [8.081, 3.363, 10.444], [8.584, 9.113, 13.756], [8.475, 4.925, 14.257], [10.472, 0.163, 12.732], [1.563, 6.036, 6.946], [8.549, 6.104, 10.304], [0.023, 0.698, 11.208], [9.256, 2.443, 7.5], [2.486, 1.594, 8.94], [4.596, 2.077, 12.802], [8.118, 1.306, 7.389], [8.99, 0.87, 10.716], [4.226, 5.484, 12.298], [5.619, 5.34, 8.487], [3.268, 0.031, 11.319], [2.547, 0.221, 9.87], [8.019, 6.443, 14.758], [3.418, 9.474, 7.47], [2.783, 3.733, 13.754], [8.483, 7.932, 8.414], [1.578, 4.691, 16.722], [4.455, 5.193, 5.918], [5.246, 6.572, 5.556], [1.819, 4.564, 6.283], [5.822, 1.083, 12.437], [4.248, 5.209, 7.576], [3.867, 2.531, 14.216], [0.952, 3.564, 10.41], [10.02, 4.572, 14.72], [10.365, 4.537, 11.078], [0.328, 7.123, 8.879], [4.306, 7.917, 11.108], [9.747, -0.313, 14.114], [2.385, 4.115, 10.979], [0.644, 3.569, 8.787], [4.739, 2.2, 7.633], [10.146, 8.079, 6.505], [4.772, 8.794, 6.894], [3.997, 9.248, 12.009], [6.522, 4.073, 7.967], [7.016, 1.912, 6.355], [3.622, 9.763, 9.072], [6.17, 6.789, 8.014], [6.295, 1.405, 10.953], [5.922, 2.996, 6.876], [5.887, 7.631, 6.641], [7.713, 1.778, 10.283], [8.675, 8.676, 6.989], [3.207, 8.866, 13.357], [8.685, 10.321, 7.037], [0.756, 2.136, 11.138], [0.257, 4.085, 6.18], [2.465, 3.141, 6.804], [1.724, 5.867, 12.959], [2.119, 8.528, 7.323], [7.323, 1.287, 8.804], [10.026, 3.853, 7.633], [3.101, 0.407, 6.737], [5.366, 3.873, 5.616], [5.109, 6.5, 11.405], [0.922, 7.451, 7.385], [8.766, 4.694, 11.111], [6.381, 6.994, 12.273], [9.201, 5.213, 8.034], [2.782, 4.778, 12.422], [5.414, 5.58, 10.074], [3.167, 1.871, 7.484], [7.318, 8.254, 6.151], [9.336, 0.401, 21.246], [7.981, 7.405, 22.706], [2.73, 3.901, 22.716], [7.981, 3.9, 22.708], [9.349, 3.9, 21.239], [6.68, 2.148, 22.345], [9.349, 7.402, 21.237], [9.102, 3.826, 19.136], [6.016, -1.314, 17.495], [8.817, -1.374, 17.034], [1.434, 5.65, 22.346], [6.686, 5.651, 22.337], [1.374, 7.183, 18.499], [7.922, -1.335, 20.756], [5.531, 0.403, 22.774], [10.071, 0.405, 16.912], [7.779, 5.623, 18.591], [2.673, 2.143, 20.765], [3.875, 2.197, 17.314], [1.426, -1.347, 22.353], [8.942, 2.311, 17.024], [3.512, 9.343, 16.861], [6.574, 3.929, 18.774], [8.996, 0.858, 15.045], [3.933, -0.656, 14.959], [0.279, 0.401, 22.775], [5.202, 2.148, 20.961], [5.11, 0.498, 17.573], [2.496, 2.285, 18.684], [4.097, 3.901, 21.243], [-0.047, 2.148, 20.963], [5.541, 3.906, 22.766], [5.58, 0.358, 15.491], [9.07, 0.443, 18.971], [2.685, 5.653, 20.762], [5.2, -1.345, 20.961], [4.084, 0.402, 21.252], [0.935, 1.861, 17.489], [2.532, 8.976, 18.624], [3.858, 3.946, 19.054], [5.542, 7.399, 22.767], [0.702, 7.174, 15.644], [5.212, 5.652, 20.949], [0.784, -0.972, 17.9], [6.679, -1.346, 22.344], [6.384, 2.102, 17.131], [4.096, 7.403, 21.245], [-0.244, 7.664, 17.34], [2.722, 0.404, 22.734], [2.538, 5.534, 18.524], [7.923, 2.142, 20.757], [7.73, 2.17, 18.702], [0.289, 3.904, 22.77], [3.866, 7.405, 18.983], [2.73, 7.404, 22.717], [3.533, 0.349, 19.077], [-0.047, -1.345, 20.962], [2.672, -1.335, 20.766], [5.154, 3.928, 17.202], [5.426, 8.013, 15.183], [1.428, 2.148, 22.352], [7.973, 0.403, 22.725], [7.099, 1.342, 13.35], [-0.037, 5.652, 20.953], [5.401, 9.957, 12.627], [7.936, 5.653, 20.752], [7.635, -1.334, 18.702], [-0.121, 3.793, 17.508], [9.099, 7.508, 19.118], [0.289, 7.398, 22.768], [6.464, 5.625, 16.941], [9.425, 5.664, 17.342], [3.149, 1.18, 14.762], [7.004, 7.896, 13.907], [6.627, 7.288, 18.82], [1.242, 5.53, 14.869], [0.345, -0.602, 15.276], [1.264, 3.952, 19.027], [7.593, 3.776, 14.958], [7.23, 1.892, 15.226], [3.933, 5.644, 17.023], [5.298, 7.275, 17.2], [6.492, 0.51, 19.057], [4.973, 3.229, 15.179]]}, "run_times": ["melt and quench of 2 cells with the learned potential PET-MAD, 64 runs (156 atoms): 1,876 to 5,556 s each on 4 vCPUs (AMD EPYC, Intel Xeon).", "r²SCAN relaxation, 128 runs (156 atoms): 100 to 693 s each on 16 vCPUs (AMD EPYC, Intel Xeon).", "HSE06 single point, 4 runs (156 atoms): 367 to 879 s each on 16 vCPUs (AMD EPYC, Intel Xeon)."]}